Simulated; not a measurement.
{"formula": "RuN2", "space_group": "Pnnm", "property": "magnetic ground state among collinear orders", "method": {"name": "r²SCAN", "program": "dft", "known_error": "On metals with no moment on V to Ni or in an f shell in our tests, it told rightly whether a magnet has a net moment or is an antiferromagnet in 4 of 7, gave moments to 7 of 18 that have no magnetic order, and made weak magnets' moments several times too large."}, "values": {"magnetic_order": "none", "kind_of_order_is_decided_in_this_method": true, "net_moment_μB_per_formula_unit": 0.0}, "structure": {"cell": {"a": 4.065, "b": 4.889, "c": 2.71}, "sites": [["Ru", "2a", 0, 0, 0], ["N", "4g", 0.1218, 0.409, 0]], "relaxed_in": "r²SCAN", "starting_structure": "a calculated one from the Open Quantum Materials Database"}, "ground_state": {"method": "r²SCAN", "program": "dft", "energy_above_hull_meV_per_atom": 270}, "notes_on_the_results": {"notes": ["No lower state came from starting with parallel spins."]}}